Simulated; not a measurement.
{"defect": "Al in place of Hf", "place": "1.1 Å into the amorphous HfO₂ from interface 2, amorphous HfO₂ over amorphous Al₂O₃", "stack": "amorphous HfO₂ on amorphous Al₂O₃", "series": ["Al on the Hf site of amorphous HfO₂ in a stack of amorphous HfO₂ on amorphous Al₂O₃, by its depth at interface 2, amorphous HfO₂ over amorphous Al₂O₃"], "model": "The clean cell has 250 atoms and is 11.0 × 11.0 Å in the plane. It repeats 12 Å of amorphous HfO₂ and 11 Å of amorphous Al₂O₃, with no vacuum. The periodic stack has 12 Å of amorphous HfO₂ and 11 Å of amorphous Al₂O₃, with two abrupt interfaces and no hydrogen. Both glasses were melted and quenched together, with walls to keep their cations from mixing, on the learned potential NEP89, and then annealed on the learned potential PET-MAD, while a restraint kept the layers from polarising along the normal. This one was chosen from 8 that r²SCAN relaxed, by their energies, gaps, built-in fields and odd coordinations. r²SCAN aged it by keeping whichever of 210 local disturbances lowered it, and relaxed its atoms and its period at a fixed area. It is one model of many possible local structures.", "method": "Plane-wave PAW DFT in our DFT code, with waves that fade out about a cutoff of 510 eV and end at 561, the one k-point (¼, ¼, ¼) and 0.01 eV of Gaussian smearing. The meta-GGA r²SCAN and the screened hybrid HSE06 each relaxed all the atoms, at a fixed lattice. The learned potential PET-MAD, which knows no charge, relaxed 44 starts near this site and proposed 16 forms. Rough neutral single points, and then the relaxed states' orbitals, suggested which charges could be stable with the Fermi level between about 0.0 and 5.8 eV on HSE06's scale below. No charge past ±4 was tried, nor past ±2 in a cell that differs from the clean one only by an O atom or an added H. r²SCAN relaxed the likeliest forms, and some that were built by rule, with the charge +1, 0 or −1. In each charge that it held, it also relaxed any new form among the lowest two that another learned potential found from those forms and 32 or more distortions. That search had two rounds, whose starts and forms are counted together, repeats included. The second had more and other distortions, and handed up to twice as many forms to r²SCAN. HSE06 relaxed the lowest of them and further starts, with the charge +1, 0 or −1. Each charge's lowest state was then solved again, in every functional, with a free spin and a search for lower electronic states. A charge counts only if it stays at the defect. Its periodic images are removed by this study's own solution of Komsa and Pasquarello's model, with a Gaussian charge and a fitted dipole between layers of calculated permittivity, lined up at the far atoms. As a check, HSE06 relaxed each state again in a cell of twice the area, without that search. A layer's band edges are calculated apart, in the same functional on a k-mesh, and lined up by the potential at its inner atoms. They are the bulk material's, and lack a thin layer's confinement, though a monolayer's are those of the lone sheet. A crystal's have r²SCAN's shift from spin–orbit coupling, which nothing else has, and a glass's lie in the tails of its bands. No energy has vibrations or temperature.", "known_errors": "Against 10 measured levels of dangling bonds at Si and SiC under SiO₂, HSE06 was 0.58 eV off on average (28% of the gap). That failed our check, as it did no better between like cases than predicting no change. On Si its +1/0 levels were on average 0.31 eV too low (28%), and its 0/−1 levels 0.13 eV too high (12%). On SiC those of a C adatom over a second-layer C, which may not be the measured centre, were 2.01 eV too high (62%). Against 46 measured levels of main-group defects in bulk crystals, placed in the middle of such stacks' channels, HSE06 gave a value for 43, and was 0.13 eV off on average (7% of the gap). That missed our marks, but beat predicting no change between like cases. Against 24 measured levels of transition metals placed likewise, HSE06 was 0.18 eV off on average (13% of the gap). That passed our check. Against 9 measured levels in insulators, which are less surely assigned, HSE06 gave a value for 7, and was 0.54 eV off on average (8% of the insulator's calculated gap), mostly too low. That missed our marks, but beat predicting no change between like cases. Against 36 measured valence offsets at insulators, HSE06 was 0.73 eV off on average (36% of their size), mostly too low. That missed our marks, but beat predicting no change between like cases. HSE06's isotropic hyperfine couplings were a median of 22% from 9 measured ones. That missed our marks, but beat predicting no change between like cases. This stack's HSE06 barrier for electrons from amorphous HfO₂ into amorphous Al₂O₃, as a mean over its interfaces, is 0.35 eV (126%) under the difference of their measured barriers on Si, and has the opposite sign, so which side's band edge is the higher is probably wrong here. A 4×4 k-mesh moved r²SCAN's formation energies of seven defects by up to 0.03 eV (about 1%) in a stack on Si that is 12 Å wide, and a Si vacancy's by 0.18 eV (about 5%) in one of 11 Å. The search for forms had one round unless the method says two, and it can miss a lower one, above all in a glass. After one round, a harder search put some charge over 0.1 eV lower in r²SCAN in 18 of 70 random defects, by 0.55 eV on average (19% of those formation energies) and up to 1.3. After two, a third round did so in 8 of 50 others, by 0.47 eV on average (23% of those formation energies) and up to 1.0. A state with fewer than two unpaired electrons had our DFT code's light search for lower electronic states, and its standard one lowered none of 180 such states. In 139 defects, VASP's r²SCAN levels on the same structures differed by 0.02 eV on average (0.8% of the first layer's HSE06 gap).", "notes": ["In HSE06 these atoms have left their sites in the clean stack, by up to 3.0 Å: in charge +1, O113. The energies and levels of such a charge include that rearrangement.", "In HSE06's charge +1 the stack's own anions have bonded to each other (O46–O120), which takes two holes. A level that makes such a bond may be the stack's own, and the search reaches it beside only some defects.", "In HSE06's charge +1 the atoms that have moved or rebonded reach nearly or right across the cell, so that form may need its own periodic images. A cell of twice the area gave no check of it.", "A level within about 1 eV of an edge of amorphous HfO₂ may be that of a carrier which the glass traps by itself, beside the defect.", "In HSE06 the valence band of amorphous Al₂O₃ reaches into the gap of amorphous HfO₂, to 0.25 eV, so a level or a Fermi level under that lies in that band.", "In the cell of twice the area, the stack rearranged far from the defect in charge 0, so that gives no check."], "conventions": "Edges, levels and orbitals count from each functional's own valence edge of amorphous HfO₂, where that layer comes nearest to the defect. A formation energy has the Fermi level there, and exchanges atoms with fcc Al and hcp Hf. A solid element has its r²SCAN structure, a dense k-mesh, and no spin unless it's Cr, Mn, Fe, Co or Ni. A hybrid's energy for a metal is a doubtful zero, as the program often warned there of an unstable state, and its search lowered Co and Ni by 0.1 to 0.3 eV an atom. Atoms keep their numbers in the clean stack. The near atoms' places count from the defect's centre, with z across the layers. Each is at its periodic image nearest that, so a bond may cross the cell's edge. An IAO charge is an atom's charge in our DFT code's intrinsic atomic orbitals. A distortion includes any shift of whole layers against each other, which so small a cell can exaggerate.", "the_site_in_the_clean_stack_in_HSE06": {"atoms": [{"atom": "Hf18", "bonds_angstrom": ["O 1.978", "O 2.056", "O 2.086", "O 2.111", "O 2.117", "O 2.140"], "iao_charge": 1.57}]}, "band_edges_eV": {"HSE06": {"amorphous HfO₂": {"valence": 0.0, "conduction": 5.55}, "amorphous Al₂O₃": {"valence": 0.25, "conduction": 5.69}}, "HISS": {"amorphous HfO₂": {"valence": 0.0, "conduction": 6.36}, "amorphous Al₂O₃": {"valence": 0.17, "conduction": 6.68}}, "TASK": {"amorphous HfO₂": {"valence": 0.0, "conduction": 5.32}, "amorphous Al₂O₃": {"valence": 0.32, "conduction": 6.44}}, "r²SCAN": {"amorphous HfO₂": {"valence": 0.0, "conduction": 4.44}, "amorphous Al₂O₃": {"valence": 0.35, "conduction": 4.72}}}, "lowest held charges as the Fermi level rises through the gap of amorphous HfO₂": {"HSE06": ["+1", "−1"], "HISS": ["+1", "−1"], "TASK": ["0", "−1"], "r²SCAN": ["+1", "0", "−1"]}, "charge_transition_levels": [{"charges": "+1/0", "eV": {"HSE06": 1.19, "HISS": 1.71, "TASK": -0.11, "r²SCAN": 0.16}, "against amorphous HfO₂": {"in the gap": ["HSE06", "HISS", "r²SCAN"], "under the valence edge": ["TASK"]}, "in_HSE06": {"both_charges_can_be_the_lowest": false, "note": "The two charges differ in their bonds, so the distortion and any relaxation energy include that rebonding, which may have a barrier.", "from the edges of amorphous HfO₂, eV": {"over_valence": 1.19, "under_conduction": 4.37}, "from the edges of amorphous Al₂O₃, eV": {"over_valence": 0.94, "under_conduction": 4.5}}}, {"charges": "+1/−1", "eV": {"HSE06": 1.12, "HISS": 1.62, "TASK": 0.15, "r²SCAN": 0.28}, "against amorphous HfO₂": {"in the gap": ["HSE06", "HISS", "TASK", "r²SCAN"]}, "in_HSE06": {"both_charges_can_be_the_lowest": true, "note": "The two charges differ in their bonds, so the distortion and any relaxation energy include that rebonding, which may have a barrier.", "from the edges of amorphous HfO₂, eV": {"over_valence": 1.12, "under_conduction": 4.43}, "from the edges of amorphous Al₂O₃, eV": {"over_valence": 0.88, "under_conduction": 4.56}}}, {"charges": "0/−1", "eV": {"HSE06": 1.06, "HISS": 1.52, "TASK": 0.42, "r²SCAN": 0.41}, "against amorphous HfO₂": {"in the gap": ["HSE06", "HISS", "TASK", "r²SCAN"]}, "in_HSE06": {"both_charges_can_be_the_lowest": false, "note": "The two charges differ in their bonds, so the distortion and any relaxation energy include that rebonding, which may have a barrier.", "from the edges of amorphous HfO₂, eV": {"over_valence": 1.06, "under_conduction": 4.49}, "from the edges of amorphous Al₂O₃, eV": {"over_valence": 0.81, "under_conduction": 4.62}, "at the fixed atoms of charge 0": {"vertical_level_eV": 3.01, "relaxation_energy_eV": 1.95}}}], "U = E(q+1) + E(q−1) − 2E(q), in eV, by q": {"0": {"HSE06": -0.13, "HISS": -0.19, "TASK": 0.53, "r²SCAN": 0.24}}, "charge_states": [{"charge": "+1", "formation_energy_eV": {"HSE06": 2.63, "HISS": 2.3, "r²SCAN": 3.62}, "in_HSE06": {"net_spin_moment_mu_B": 0, "atoms": [{"atom": "Al251", "bonds_angstrom": {"O109": 1.784, "O204": 1.828, "O193": 1.835, "O113": 1.887, "O207": 1.975}, "iao_charge": 1.22}, {"atom": "Hf3", "bonds_angstrom": {"O184": 1.986, "O175": 2.007, "O113": 2.081, "O219": 2.133, "O75": 2.139, "O207": 2.139}, "iao_charge": 1.5, "iao_charge_in_the_clean_stack": 1.5}, {"atom": "O46", "bonds_angstrom": {"O120": 1.43, "Al170": 1.915, "Hf38": 2.198}, "bond_angles_degrees": [101.4, 114.6, 131.7], "iao_charge": -0.41, "iao_charge_in_the_clean_stack": -0.78}, {"atom": "Hf11", "bonds_angstrom": {"O105": 2.051, "O79": 2.079, "O49": 2.108, "O236": 2.122, "O92": 2.158, "O61": 2.333, "O57": 2.75}, "iao_charge": 1.69, "iao_charge_in_the_clean_stack": 1.72}, {"atom": "O113", "bonds_angstrom": {"Al251": 1.887, "Hf3": 2.081, "Hf25": 2.165}, "bond_angles_degrees": [98.5, 109.6, 149.3], "iao_charge": -0.82, "iao_charge_in_the_clean_stack": -0.84}, {"atom": "Hf25", "bonds_angstrom": {"O199": 2.054, "O227": 2.137, "O120": 2.161, "O113": 2.165, "O91": 2.17, "O86": 2.217, "O101": 2.264}, "iao_charge": 1.67, "iao_charge_in_the_clean_stack": 1.61}, {"atom": "Hf34", "bonds_angstrom": {"O193": 1.955, "O87": 2.005, "O230": 2.014, "O236": 2.082, "O189": 2.308, "O68": 2.673, "O214": 2.813}, "iao_charge": 1.62, "iao_charge_in_the_clean_stack": 1.59}, {"atom": "O42", "bonds_angstrom": {"Hf32": 1.958, "Hf10": 2.163, "Hf1": 2.225}, "bond_angles_degrees": [102.3, 106.4, 116.6], "iao_charge": -0.74, "iao_charge_in_the_clean_stack": -0.75}], "new_bonds_angstrom": {"Hf3–O113": 2.08, "Hf11–O57": 2.75, "Hf25–O113": 2.16, "Hf34–O68": 2.67, "Hf37–O219": 2.37, "O46–O120": 1.43, "O46–Al170": 1.91, "O71–Al121": 1.83, "O109–Al251": 1.78, "O113–Al251": 1.89, "O193–Al251": 1.83, "O204–Al251": 1.83, "O207–Al251": 1.98}, "broken_bonds_angstrom": {"Hf3–O46": 4.37, "Hf11–O113": 5.42, "Hf25–O46": 2.84, "Hf34–O42": 2.85, "Hf37–O236": 3.11, "Hf38–O120": 3.33, "O71–Al125": 2.69, "O113–Al121": 3.65}, "largest_move_of_a_host_atom_angstrom": {"within 5 Å": 2.98, "beyond": 0.42}, "included_correction_for_periodic_images_eV": 0.03, "near_atoms_angstrom": {"Al251": [0.02, 0.2, 0.09], "O204": [0.0, 0.2, -1.74], "O113": [1.54, -0.91, 0.08], "O193": [-1.73, 0.6, 0.5], "O109": [0.5, 1.87, 0.49], "O207": [0.08, -0.04, 2.05], "Al170": [1.42, 1.31, -2.24], "Hf3": [2.13, -0.65, 2.06], "Hf7": [-0.91, 1.81, 2.29], "Al122": [-1.06, -0.47, -2.97], "O46": [2.7, -0.12, -2.24], "O61": [-1.0, -3.37, 0.23], "O177": [0.35, 2.77, -2.15], "Hf34": [-3.53, 0.58, -0.26], "O120": [2.16, -1.4, -2.55], "Hf30": [-0.06, 3.61, -0.36], "O202": [2.85, 2.01, -1.37], "Al121": [-0.62, -3.39, -1.5], "Hf25": [2.64, -2.56, -0.79], "O75": [0.94, -2.16, 3.0], "O68": [-2.7, 0.14, -2.76], "O236": [-3.61, -1.49, -0.07], "O219": [3.65, 0.67, 1.36], "O199": [1.79, -3.5, 0.83], "O92": [-1.85, -2.68, 2.45], "O230": [-3.17, 2.19, -1.41], "Hf38": [4.07, 0.54, -0.66], "O227": [1.1, -3.67, -1.79], "O175": [2.31, 0.12, 3.9], "O86": [4.38, -1.47, 0.04], "Hf11": [-3.23, -3.33, 0.92], "O184": [3.58, -1.83, 2.71], "O42": [-3.81, 3.11, 1.02], "O87": [-4.8, 0.73, 1.29], "O189": [-5.18, -0.18, -1.67], "Hf32": [-3.61, 4.08, -0.67], "O101": [4.5, -2.7, -2.07], "O214": [5.19, 2.2, -0.52], "O91": [3.4, -4.59, -0.94], "O79": [-4.69, -2.59, 2.19], "Hf1": [-2.98, 4.55, 2.5], "O49": [-4.76, -3.69, -0.49], "Hf10": [5.18, 2.67, 1.67], "O105": [-3.15, -5.37, 0.73], "O57": [-3.79, -4.68, 3.25]}}, "higher_forms_without_the_electronic_search": {"HSE06": [{"eV_higher": 0.08, "net_spin_moment_mu_B": 0, "new_bonds_angstrom": {"Hf11–O57": 2.61, "Hf34–O68": 2.56, "Hf37–O219": 2.27, "O46–Al251": 1.98, "O61–O113": 1.49, "O71–Al121": 1.86, "O109–Al251": 1.89, "O113–Al251": 2.08, "O193–Al251": 1.89, "O204–Al251": 1.86, "O207–Al251": 1.93}, "broken_bonds_angstrom": {"Hf11–O113": 3.3, "Hf34–O42": 2.97, "Hf34–O214": 2.86, "Hf37–O236": 2.96}}], "r²SCAN": [{"eV_higher": 0.05, "net_spin_moment_mu_B": 0, "new_bonds_angstrom": {"Hf11–O57": 2.6, "Hf34–O68": 2.63, "Hf37–O219": 2.27, "O46–Al251": 1.99, "O61–O113": 1.53, "O71–Al121": 1.87, "O109–Al251": 1.88, "O113–Al251": 2.07, "O193–Al251": 1.9, "O204–Al251": 1.87, "O207–Al251": 1.92}, "broken_bonds_angstrom": {"Hf11–O113": 3.31, "Hf34–O42": 2.9, "Hf37–O236": 2.99}}, {"eV_higher": 0.1, "net_spin_moment_mu_B": 0, "new_bonds_angstrom": {"Hf34–O68": 2.66, "Hf37–O219": 2.49, "O46–Al251": 1.92, "O61–O113": 1.52, "O71–Al121": 1.86, "O109–Al251": 1.81, "O193–Al251": 1.89, "O204–Al251": 1.86, "O207–Al251": 1.9}}]}}, {"charge": "0", "formation_energy_eV": {"HSE06": 3.82, "HISS": 4.01, "r²SCAN": 3.78}, "in_HSE06": {"net_spin_moment_mu_B": 1, "atoms": [{"atom": "Al251", "bonds_angstrom": {"O113": 1.869, "O204": 1.879, "O109": 1.881, "O193": 1.933, "O207": 1.935, "O46": 2.036}, "iao_charge": 1.19}, {"atom": "O113", "bonds_angstrom": {"Al121": 1.793, "Al251": 1.869}, "bond_angles_degrees": [157.4], "iao_charge": -0.56, "iao_charge_in_the_clean_stack": -0.84}, {"atom": "Hf11", "bonds_angstrom": {"O105": 2.027, "O79": 2.073, "O49": 2.102, "O236": 2.146, "O92": 2.172, "O61": 2.268}, "iao_charge": 1.69, "iao_charge_in_the_clean_stack": 1.72}, {"atom": "Hf34", "bonds_angstrom": {"O193": 1.946, "O87": 1.987, "O230": 2.024, "O236": 2.104, "O189": 2.347, "O68": 2.634, "O214": 2.809}, "iao_charge": 1.62, "iao_charge_in_the_clean_stack": 1.59}, {"atom": "O42", "bonds_angstrom": {"Hf32": 1.939, "Hf10": 2.164, "Hf1": 2.247}, "bond_angles_degrees": [102.8, 107.8, 120.8], "iao_charge": -0.73, "iao_charge_in_the_clean_stack": -0.75}, {"atom": "Hf37", "bonds_angstrom": {"O111": 1.959, "O79": 2.011, "O184": 2.012, "O87": 2.059, "O86": 2.259, "O219": 2.337}, "iao_charge": 1.49, "iao_charge_in_the_clean_stack": 1.49}, {"atom": "O236", "bonds_angstrom": {"Al161": 1.841, "Hf34": 2.104, "Hf11": 2.146}, "bond_angles_degrees": [98.5, 105.6, 155.8], "iao_charge": -0.83, "iao_charge_in_the_clean_stack": -0.84}], "new_bonds_angstrom": {"Hf34–O68": 2.63, "Hf37–O219": 2.34, "O46–Al251": 2.04, "O71–Al121": 2.09, "O109–Al251": 1.88, "O113–Al251": 1.87, "O193–Al251": 1.93, "O204–Al251": 1.88, "O207–Al251": 1.93}, "broken_bonds_angstrom": {"Hf11–O113": 3.39, "Hf34–O42": 2.84, "Hf37–O236": 2.85}, "largest_move_of_a_host_atom_angstrom": {"within 5 Å": 0.64, "beyond": 0.23}, "hirshfeld_spins": {"O113": 0.68, "O61": 0.2}, "hyperfine_couplings_MHz": [{"atom": "O113", "isotope": "O-17", "isotropic": -56.8, "principal_values": [-292.7, 60.5, 61.6]}, {"atom": "O61", "isotope": "O-17", "isotropic": -37.7, "principal_values": [-110.6, -1.5, -1.1]}, {"atom": "O204", "isotope": "O-17", "isotropic": -37.3, "principal_values": [-65.1, -23.5, -23.3]}, {"atom": "Al121", "isotope": "Al-27", "isotropic": -29.1, "principal_values": [-30.3, -30.0, -27.0]}], "localised_orbitals": [{"eV": 2.42, "spin": "down", "filling": 0.0, "share_on_the_near_atoms": 0.76, "largest_shares": {"O113": 0.64, "O61": 0.18}}], "included_correction_for_periodic_images_eV": -0.01, "near_atoms_angstrom": {"Al251": [0.0, 0.0, 0.0], "O113": [-0.61, -1.67, -0.59], "O204": [0.04, 0.18, -1.87], "O109": [0.44, 1.79, 0.36], "O193": [-1.77, 0.63, 0.48], "O207": [0.13, -0.2, 1.92], "O46": [1.92, -0.69, -0.01], "Hf7": [-0.86, 1.67, 2.15], "Al170": [1.26, 1.4, -2.29], "Hf3": [2.24, -0.86, 2.02], "Al122": [-1.09, -0.46, -3.06], "O177": [0.23, 2.83, -2.16], "Al121": [-0.55, -3.24, -1.45], "Hf34": [-3.56, 0.59, -0.28], "Hf30": [-0.11, 3.62, -0.33], "O202": [2.79, 1.78, -1.58], "O120": [2.69, -1.09, -2.35], "O68": [-2.71, 0.14, -2.73], "O61": [-0.97, -3.73, 0.3], "O236": [-3.66, -1.5, -0.01], "O92": [-1.81, -2.71, 2.43], "O219": [3.79, 0.57, 1.38], "O230": [-3.22, 2.23, -1.41], "Hf11": [-3.15, -3.39, 0.86], "O86": [4.48, -1.59, 0.04], "O87": [-4.68, 0.73, 1.36], "O184": [3.77, -1.97, 2.67], "O42": [-3.91, 3.11, 0.98], "O214": [5.05, 2.04, -0.53], "O189": [-5.24, -0.24, -1.7], "Hf32": [-3.64, 4.12, -0.66], "Al161": [-5.03, -2.06, -1.11], "O79": [-4.57, -2.71, 2.2], "Hf37": [5.4, -0.99, 2.01], "Hf10": [5.11, 2.54, 1.62], "Hf1": [-3.05, 4.48, 2.54], "O49": [-4.66, -3.77, -0.56], "O105": [-3.19, -5.41, 0.8], "O111": [-5.21, -0.41, 3.84]}}, "higher_forms_without_the_electronic_search": {"r²SCAN": [{"eV_higher": 1.02, "net_spin_moment_mu_B": 1, "new_bonds_angstrom": {"Hf3–O113": 2.06, "Hf11–O57": 2.59, "Hf25–O113": 2.16, "Hf32–O214": 2.73, "Hf36–O184": 2.41, "Hf37–O219": 2.41, "O46–Al170": 1.9, "O71–Al121": 1.82, "O109–Al251": 1.79, "O113–Al251": 1.83, "O193–Al251": 1.82, "O204–Al251": 1.81, "O207–Al251": 2.08}, "broken_bonds_angstrom": {"Hf3–O46": 4.0, "Hf11–O113": 5.17, "Hf20–O194": 2.94, "Hf37–O236": 3.12, "Hf38–O120": 3.99, "O71–Al125": 2.84, "O113–Al121": 3.53}}]}}, {"charge": "−1", "formation_energy_eV": {"HSE06": 4.88, "HISS": 5.53, "r²SCAN": 4.19}, "in_HSE06": {"net_spin_moment_mu_B": 0, "atoms": [{"atom": "Al251", "bonds_angstrom": {"O204": 1.842, "O113": 1.865, "O193": 1.976, "O109": 1.981, "O207": 1.998, "O46": 2.032}, "iao_charge": 1.22}, {"atom": "Hf7", "bonds_angstrom": {"O102": 2.039, "O249": 2.062, "O84": 2.068, "O193": 2.126, "O207": 2.131, "O109": 2.147}, "iao_charge": 1.54, "iao_charge_in_the_clean_stack": 1.53}, {"atom": "O114", "bonds_angstrom": {"Hf4": 2.128, "Hf1": 2.137, "Hf21": 2.141}, "bond_angles_degrees": [103.3, 120.9, 124.4], "iao_charge": -0.8, "iao_charge_in_the_clean_stack": -0.82}, {"atom": "Hf11", "bonds_angstrom": {"O105": 2.015, "O79": 2.091, "O49": 2.114, "O92": 2.176, "O236": 2.176, "O61": 2.243}, "iao_charge": 1.71, "iao_charge_in_the_clean_stack": 1.72}, {"atom": "O113", "bonds_angstrom": {"Al121": 1.758, "Al251": 1.865, "Al122": 1.993}, "bond_angles_degrees": [95.4, 103.7, 140.4], "iao_charge": -0.93, "iao_charge_in_the_clean_stack": -0.84}], "new_bonds_angstrom": {"Hf3–O199": 2.67, "Hf34–O68": 2.56, "Hf37–O219": 2.43, "O46–Al251": 2.03, "O71–Al121": 2.22, "O109–Al251": 1.98, "O113–Al122": 1.99, "O113–Al251": 1.86, "O193–Al251": 1.98, "O204–Al251": 1.84, "O207–Al251": 2.0}, "broken_bonds_angstrom": {"Hf7–O114": 3.02, "Hf11–O113": 3.38}, "largest_move_of_a_host_atom_angstrom": {"within 5 Å": 0.65, "beyond": 0.32}, "included_correction_for_periodic_images_eV": 0.07, "near_atoms_angstrom": {"Al251": [-0.04, -0.08, -0.13], "O109": [0.42, 1.79, 0.35], "O207": [0.12, -0.28, 1.85], "O204": [0.14, 0.35, -1.91], "O193": [-1.79, 0.63, 0.45], "O113": [-0.88, -1.53, -0.95], "O46": [1.87, -0.77, -0.05], "Hf7": [-0.84, 1.61, 2.08], "Al122": [-1.05, -0.66, -2.74], "Al170": [1.29, 1.54, -2.34], "Hf3": [2.28, -0.97, 1.96], "Al121": [-0.6, -3.22, -1.33], "Hf34": [-3.58, 0.61, -0.3], "Hf30": [-0.1, 3.64, -0.3], "O177": [0.29, 2.97, -2.17], "O202": [2.84, 1.82, -1.6], "O120": [2.73, -1.1, -2.38], "O61": [-0.93, -3.83, 0.37], "O249": [-1.97, 0.59, 3.47], "O102": [-1.21, 3.54, 1.53], "O236": [-3.8, -1.47, 0.09], "O92": [-1.81, -2.73, 2.43], "O84": [0.61, 2.36, 3.35], "Hf11": [-3.09, -3.4, 0.8], "O79": [-4.51, -2.8, 2.21], "O114": [-1.93, 3.53, 4.13], "Hf21": [0.03, 4.33, 3.87], "Hf1": [-3.06, 4.45, 2.57], "O49": [-4.65, -3.78, -0.57], "O105": [-3.22, -5.41, 0.84], "Hf4": [-2.69, 3.12, 6.07]}}, "change of HSE06's formation energy in a cell of twice the area, eV": -0.11, "higher_forms_without_the_electronic_search": {"HSE06": [{"eV_higher": 0.11, "net_spin_moment_mu_B": 0, "new_bonds_angstrom": {"Hf37–O219": 2.56, "O46–Al251": 2.1, "O109–Al251": 2.03, "O113–Al251": 1.78, "O193–Al251": 1.98, "O204–Al251": 1.87, "O207–Al251": 1.99}, "broken_bonds_angstrom": {"Hf7–O114": 2.98, "Hf11–O113": 3.06}}], "r²SCAN": [{"eV_higher": 0.06, "net_spin_moment_mu_B": 0, "new_bonds_angstrom": {"O46–Al251": 2.11, "O109–Al251": 2.05, "O113–Al251": 1.79, "O193–Al251": 1.97, "O204–Al251": 1.87, "O207–Al251": 1.98}, "broken_bonds_angstrom": {"Hf7–O114": 2.96, "Hf11–O113": 2.94}}, {"eV_higher": 0.57, "net_spin_moment_mu_B": 0, "new_bonds_angstrom": {"Hf7–O113": 1.96, "Hf9–O249": 2.23, "Hf32–O214": 2.73, "Hf34–O113": 1.93, "Hf38–O87": 2.3, "O46–Al251": 1.8, "O71–Al121": 1.85, "O109–Al251": 1.79, "O193–Al251": 1.74, "O204–Al251": 1.86, "O207–Al251": 2.15}, "broken_bonds_angstrom": {"Hf7–O193": 3.71, "Hf11–O113": 4.43, "Hf34–O42": 2.91, "Hf34–O214": 3.28, "Hf38–O46": 3.31, "Hf38–O120": 3.45, "O71–Al125": 2.62, "O113–Al121": 5.8, "Al144–O202": 2.8}}]}}], "to_add_to_HSE06's_formation_energies_eV": {"with Hf from amorphous HfO₂ that is in equilibrium with the element O": -10.39, "with Al from amorphous Al₂O₃ that is in equilibrium with the element O": 7.49}, "agreement_of_the_functionals": {"formation_energies_of_one_sign": "3 of 3"}, "run_times": ["r²SCAN relaxation in our DFT code, 12 runs (250 atoms): 68 to 506 s each on 16 vCPUs (AMD EPYC, Intel Xeon).", "search of the defect's forms with the learned potential PET-MAD, 2 runs (250 atoms): 312 to 351 s each on 16 vCPUs (AMD EPYC).", "r²SCAN single point with a search for lower states in our DFT code, 4 runs (250 atoms): 219 to 668 s each on 16 vCPUs (AMD EPYC).", "r²SCAN rough single points on the proposed forms in our DFT code, 3 runs (250 atoms): 175 to 269 s each on 16 vCPUs (AMD EPYC, AMD EPYC 9755).", "relaxations with a learned potential, and not DFT, 6 runs (250 atoms): 4 to 17 s each on one shared H100.", "r²SCAN relaxation in our DFT code, 6 runs (250 atoms): 12 to 20 s each on one H100.", "r²SCAN single point with a search for lower states in our DFT code (250 atoms): 18 s on one H100.", "HSE06 relaxation in our DFT code (250 atoms): 497 s on 16 vCPUs (AMD EPYC).", "HSE06 single point with a search for lower states in our DFT code (250 atoms): 50 s on one H200.", "HSE06 relaxation in our DFT code, 8 runs (250 to 500 atoms): 20 to 117 s each on one H100.", "HSE06 single point with a search for lower states in our DFT code, 4 runs (250 atoms): 49 to 52 s each on one H100.", "HISS single point with a search for lower states in our DFT code, 3 runs (250 atoms): 64 to 67 s each on one H100.", "HISS single point with a search for lower states in our DFT code (250 atoms): 88 s on one H200.", "TASK single point with a search for lower states in our DFT code, 3 runs (250 atoms): 17 to 18 s each on one H100.", "TASK single point with a search for lower states in our DFT code (250 atoms): 205 s on 16 vCPUs (AMD EPYC).", "HSE06 relaxation in our DFT code (500 atoms): 27 s on one H200."]}